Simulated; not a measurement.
{"formula": "SrAuSn2", "space_group": "Cmcm", "property": "Mössbauer parameters", "of": {"nucleus": "119Sn"}, "method": {"name": "r²SCAN", "program": "dft", "known_error": "In our tests its isomer shifts missed 27 measured ones by 0.12 mm/s on average, and its splittings were typically a quarter off, and too large for tin(II)."}, "notes": ["The parameters are for atoms at rest. The splitting has the sign of eQVzz, for the excited nucleus's tabulated quadrupole moment Q of −132 mb (Stone, IAEA, INDC(NDS)-0833, 2021). A site's number counts its element's sites in the structure's order.", "The isomer shift is against CaSnO₃ or SnO₂, from the density at the nucleus by a straight line that is fitted to measured shifts. How well it ranks similar crystals hasn't been tested.", "Spin–orbit coupling is left out, which can move the gradients at and beside Au and Sn. In our tests it moved some heavy elements' by next to nothing, and Bi's in Bi₂Se₃ by over half.", "The remaining notes are on the crystal's structure and ground state.", "r²SCAN puts grey tin, the reference for Sn, about 0.1 eV per atom too far below white tin, the metal (against the real difference in Mehl et al., arXiv:2010.07168). So a metal's formation energy can be about 0.1 eV too high for each Sn atom, as our fit to measured intermetallics also finds, with a wide scatter. That changes its energy above the hull only where elemental Sn is a competing phase."], "structure": {"cell": {"a": 4.701, "b": 20.276, "c": 4.641}, "sites": [["Sr", "4c", 0, 0.1071, 0.25], ["Au", "4c", 0, 0.3286, 0.25], ["Sn", "4c", 0, 0.4605, 0.25], ["Sn", "4c", 0, 0.7504, 0.25]], "relaxed_in": "r²SCAN", "starting_structure": "a calculated one from the Materials Cloud three-dimensional crystals database, as copied in the data set Massive Atomic Diversity"}, "values": {"sites": {"Sn1": {"isomer_shift_mm_per_s": 1.92, "quadrupole_splitting_mm_per_s": -0.78, "Vzz_1e21_V_per_m2": 9.32, "asymmetry": 0.26, "Vzz_axis": "along c"}, "Sn2": {"isomer_shift_mm_per_s": 2.18, "quadrupole_splitting_mm_per_s": 1.21, "Vzz_1e21_V_per_m2": -14.5, "asymmetry": 0.17, "Vzz_axis": "along b"}}, "mean_isomer_shift_mm_per_s": 2.05}, "ground_state": {"method": "r²SCAN", "program": "dft", "energy_above_hull_meV_per_atom": 10, "magnetic_order": "none"}, "notes_on_the_results": {"notes": ["By Löwdin's projections, Sn1's valence shell holds 1.35 s and 2.93 p electrons, of which the p orbital along the axis of Vzz holds 0.84 electrons, and the two across it 1.04 each on average; Sn2's valence shell holds 1.53 s and 2.81 p electrons, of which the p orbital along the axis of Vzz holds 1.11 electrons, and the two across it 0.85 each on average. These counts move charge from anions to cations, so they compare only between sites with like neighbours, and to about 0.03 electron. They can explain a change of tens of percent in a gradient, but no smaller one. In a few test crystals an s electron was worth about +3.6 mm/s of shift, and a p electron −0.4."]}, "run_times": {"this_property": ["r²SCAN single point with electric field gradients, 2 runs (8 atoms): 10 s (880 k-points) and 34 s (1,872 k-points) on 16 vCPUs (AMD EPYC).", "r²SCAN single point (8 atoms, 432 k-points): 41 s on 4 vCPUs (AMD EPYC).", "Together these used 14 vCPU-minutes."]}}